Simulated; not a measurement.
{"material": "amorphous SiO₂/largely crystalline HfO₂ with an oxide layer of 50% Sc and 50% Zr", "family": "dipole layers between amorphous silica and largely crystalline hafnia", "design": {"dopant": "Sc", "codopant": "Zr", "share": 50}, "added_cations_1e14_per_cm2": {"Sc": 3.63, "Zr": 3.63}, "method": "Learned potentials made this structure. NEP89 quenched the two films, and PET-MAD relaxed them, and then, with every mass set to 25 u, melted the middle of the stack at 5000 K, held it at 3200 K for 4.5 ps, cooled it to 1400 K in 9 ps and then to 100 K, and relaxed it. r²SCAN at 500 eV (PAW, Γ point, dipole correction) then relaxed it for up to 12 steps, towards 0.12 eV/Å. Atoms tagged 0 stayed where the potentials put them, and those tagged 2 moved as one body. The undoped stacks' and crystalline oxides' values were calculated beforehand in the DFT code, with the same PAW files. A threshold shift is the vacuum step of a blank, which is the same stack with a layer of HfO₂, less this stack's.", "check_against_measurements": "This method missed its check: for six elements, differences between mean shifts were 0.32 V off, where 0.25 was allowed and predicting no change gives 0.44. That supports a large change's direction, and not its size. The other quantities are unchecked. Measured with Sc alone, in other stacks: −0.05 V for a whole film of its oxide, with fixed charge taken out (Adachi et al., ECS Transactions 11(4), 157, 2007). No measured shift was compared for Zr.", "limits": "There is no silicon channel, gate metal or fixed charge, and the layer was put at the interface by hand. The potentials have no explicit long-range electrostatics. PET-MAD's energies favour large dipoles more than r²SCAN's do, so it probably exaggerates differences between layers. The slab's free faces can set its gap. The melt's height is fixed by an assumed volume for each oxide, which the added thickness mostly repeats.", "note": "This is one small glass. Its step scatters from glass to glass by 0.6 to 1.2 V, depending on the layer, so only the mean of many is a prediction. A state's shares are as the DFT code divides it among the atoms, and another division would give other shares.", "zero_of_the_shifts": "The blank only adds HfO₂ to HfO₂, which should shift nothing, yet its vacuum step lies 0.26 ± 0.05 V from that of the stack with no layer, for an unknown cause. So the zero of these shifts is unsure by about that much, and those from the blank were mostly more negative than the measured ones. This layer's mean shift is negative from the blank and positive from the stack with no layer, so the calculation doesn't show which way it moves a threshold.", "threshold_shift_of_all_cells_V": {"mean": -0.01, "standard_error": 0.059, "cells": 127, "mean_from_the_stack_with_no_layer": 0.251}, "r2SCAN": {"vacuum_step_hafnia_less_silica_eV": -0.726, "slab_gap_eV": 4.289, "highest_filled_state_shares": {"O": 0.94, "Si": 0.0, "Hf": 0.05, "Sc": 0.01, "Zr": 0.0}, "lowest_empty_state_shares": {"O": 0.34, "Si": 0.03, "Hf": 0.11, "Sc": 0.01, "Zr": 0.51}, "threshold_shift_V": 0.179, "largest_force_left_eV_per_angstrom": 0.257, "dopants": {"Sc": {"effective_coordination_number": 4.24, "oxygen_bond_angstrom": 2.014, "share_of_its_oxygens_on_Si": 0.22, "share_of_its_oxygens_on_Hf": 0.61}, "Zr": {"effective_coordination_number": 4.93, "oxygen_bond_angstrom": 2.075, "share_of_its_oxygens_on_Si": 0.35, "share_of_its_oxygens_on_Hf": 0.7}}, "Si_O_Si_bridges": 40, "oxygens_on_one_Si": 16, "O_O_bonds": 0}, "structure_from_the_learned_potentials": {"cell_angstrom": [10.5, 10.5, 29.0], "elements": "O O Si Si O O O O O Si O O O Si Si Si O O Si O Si O O Si O Si O Si O O O O O O O Si Si O Si O Si Si Si O O O Si Si O Si O O O O Si O O Si O O O O O O Si O O O O O Si O Hf O O O O Hf Hf Hf O O O O O Hf O Hf O Hf O O O O Hf Hf O O Hf O O O Hf Hf Hf O O O O Hf O O Hf O O Hf Hf O O O O O O O O Hf O Hf O O O O Hf O O O Hf Hf O Hf O O Hf O O O O O Sc O O Sc Zr O Sc Zr O Sc O Zr O O O O O Zr", "tags": "0101110001010011111010110011101101100000001000010100000110111011010100112212122211112121211122221212111212221122211211221221111211121221222112121111111111111111111111", "positions_angstrom": [[4.548, 9.423, 6.285], [9.849, 3.444, 9.364], [1.286, 8.733, 8.894], [0.603, 2.485, 9.756], [4.088, 1.14, 13.49], [3.228, 0.831, 10.538], [8.358, 1.677, 8.455], [8.595, 7.397, 7.749], [8.01, 4.345, 7.56], [4.705, 6.124, 10.253], [7.079, 8.586, 5.796], [0.408, 1.453, 11.062], [4.397, 6.359, 8.672], [4.321, 5.8, 7.176], [5.897, 7.793, 12.42], [3.679, 7.421, 14.522], [8.724, 8.684, 10.011], [9.23, 4.073, 11.928], [7.121, 3.446, 17.138], [0.946, 1.65, 8.437], [9.329, 7.374, 9.216], [2.76, 8.645, 8.207], [5.855, 1.295, 9.65], [5.493, 3.792, 11.88], [8.089, 6.135, 5.569], [7.242, 4.876, 6.216], [7.252, 8.781, 12.338], [4.304, 1.739, 9.79], [4.564, 8.139, 13.287], [6.336, 0.711, 5.313], [5.365, 7.458, 10.922], [3.252, 5.728, 10.839], [6.229, 2.314, 7.353], [9.341, 6.67, 12.691], [2.287, 3.865, 12.492], [0.662, 1.818, 6.827], [0.393, 9.435, 6.22], [3.767, 2.085, 8.287], [6.037, 2.273, 5.755], [2.039, 2.406, 6.251], [8.977, 3.139, 8.024], [6.831, 1.205, 8.353], [0.669, 10.31, 11.555], [0.237, 0.528, 5.92], [6.647, 10.227, 7.732], [4.456, 2.57, 5.614], [3.451, 2.866, 6.87], [8.394, 9.559, 11.349], [1.895, 8.942, 5.778], [2.015, 4.766, 11.157], [9.952, 2.892, 6.742], [6.951, 3.549, 5.244], [3.434, 4.455, 7.152], [9.718, 8.455, 5.626], [8.378, 7.651, 6.161], [4.344, 2.88, 11.068], [1.81, 3.506, 10.111], [3.227, 8.516, 6.633], [8.046, 0.582, 11.146], [6.268, 3.472, 15.707], [1.768, 0.02, 12.705], [3.613, 6.975, 6.305], [4.874, 4.349, 13.319], [5.737, 4.954, 10.747], [6.135, 9.835, 6.235], [8.944, 6.095, 10.125], [0.512, 7.299, 9.071], [0.733, 5.663, 11.321], [0.296, 9.447, 7.833], [5.799, 5.492, 6.61], [9.616, 5.562, 11.538], [1.241, 9.492, 10.302], [1.47, 0.135, 22.227], [5.305, 8.889, 21.748], [3.531, 5.542, 18.57], [0.102, 0.139, 23.7], [6.443, 3.612, 20.205], [9.307, 1.884, 23.327], [1.469, 7.135, 22.226], [9.307, 8.883, 23.33], [0.861, 5.347, 17.854], [6.472, 0.526, 15.35], [2.672, 6.209, 14.132], [0.687, 0.179, 19.993], [5.35, 7.138, 23.706], [2.749, 1.81, 12.277], [8.162, 0.134, 23.755], [7.755, 7.48, 18.67], [2.582, 1.885, 21.943], [5.273, 5.081, 19.501], [9.106, 7.234, 20.13], [9.305, 3.609, 19.611], [0.102, 7.138, 23.7], [8.162, 3.635, 23.754], [4.054, 8.883, 23.331], [6.718, 7.135, 22.232], [1.162, 7.068, 20.05], [0.055, 5.391, 21.742], [5.116, 9.207, 19.606], [7.83, 1.885, 21.943], [4.198, 0.398, 19.342], [6.365, 8.933, 17.966], [8.458, 7.448, 14.238], [1.47, 3.635, 22.226], [0.003, 8.814, 19.629], [8.161, 7.134, 23.756], [5.35, 0.137, 23.704], [7.831, 5.386, 21.942], [9.236, 1.846, 14.046], [9.733, 5.388, 16.346], [7.832, 8.884, 21.944], [5.35, 3.637, 23.706], [4.054, 5.384, 23.332], [3.609, 8.121, 19.237], [3.228, 3.96, 16.145], [4.055, 1.884, 23.332], [2.532, 3.806, 18.032], [0.96, 8.57, 17.864], [0.055, 8.889, 21.743], [5.304, 5.39, 21.748], [7.901, 5.845, 15.33], [0.102, 3.636, 23.698], [2.909, 3.636, 23.754], [3.762, 0.972, 16.152], [9.241, 0.73, 16.891], [5.558, 1.801, 19.613], [4.162, 3.22, 19.059], [6.719, 0.134, 22.232], [6.666, 0.15, 20.156], [8.951, 9.086, 18.312], [6.275, 6.988, 19.949], [2.91, 0.134, 23.754], [10.182, 5.404, 19.642], [0.055, 1.89, 21.741], [2.583, 8.885, 21.94], [1.794, 2.176, 14.315], [9.306, 5.385, 23.328], [6.718, 3.635, 22.232], [5.303, 1.89, 21.748], [2.183, 4.279, 14.524], [8.241, 8.984, 15.598], [2.909, 7.135, 23.753], [7.416, 10.411, 16.866], [2.582, 5.385, 21.941], [6.624, 6.624, 13.312], [6.437, 4.776, 17.857], [4.797, 6.696, 15.506], [1.012, 2.427, 17.685], [5.14, 1.83, 15.088], [9.845, 9.6, 12.175], [8.694, 3.554, 16.707], [2.308, 7.128, 18.341], [2.638, 0.112, 14.87], [10.098, 7.205, 15.495], [10.18, 9.187, 16.452], [5.948, 5.294, 14.806], [1.381, 3.693, 20.015], [8.535, 2.248, 12.252], [6.701, 2.903, 12.346], [0.128, 2.155, 19.484], [0.747, 0.067, 15.509], [6.742, 1.987, 17.843], [0.359, 4.156, 15.245], [2.916, 8.632, 15.236], [8.851, 5.962, 18.046], [10.325, 1.972, 15.586]]}, "structure_after_r2SCAN": {"cell_angstrom": [10.5, 10.5, 29.0], "elements": "O O Si Si O O O O O Si O O O Si Si Si O O Si O Si O O Si O Si O Si O O O O O O O Si Si O Si O Si Si Si O O O Si Si O Si O O O O Si O O Si O O O O O O Si O O O O O Si O Hf O O O O Hf Hf Hf O O O O O Hf O Hf O Hf O O O O Hf Hf O O Hf O O O Hf Hf Hf O O O O Hf O O Hf O O Hf Hf O O O O O O O O Hf O Hf O O O O Hf O O O Hf Hf O Hf O O Hf O O O O O Sc O O Sc Zr O Sc Zr O Sc O Zr O O O O O Zr", "tags": "0101110001010011111010110011101101100000001000010100000110111011010100112212122211112121211122221212111212221122211211221221111211121221222112121111111111111111111111", "positions_angstrom": [[4.548, 9.423, 6.285], [9.846, 3.436, 9.368], [1.286, 8.733, 8.894], [0.637, 2.516, 9.73], [4.266, 1.06, 13.21], [3.254, 0.821, 10.487], [8.358, 1.677, 8.455], [8.595, 7.397, 7.749], [8.01, 4.345, 7.56], [4.696, 6.166, 10.262], [7.079, 8.586, 5.796], [0.503, 1.498, 11.042], [4.397, 6.359, 8.672], [4.321, 5.8, 7.176], [5.935, 7.876, 12.392], [3.889, 7.619, 14.544], [8.769, 8.708, 9.994], [9.07, 4.131, 11.877], [7.474, 3.58, 16.736], [0.946, 1.65, 8.437], [9.334, 7.386, 9.196], [2.76, 8.645, 8.207], [5.876, 1.303, 9.655], [5.467, 3.816, 11.888], [8.089, 6.135, 5.569], [7.242, 4.876, 6.216], [7.311, 8.821, 12.285], [4.325, 1.741, 9.771], [4.713, 8.407, 13.319], [6.336, 0.711, 5.313], [5.335, 7.514, 10.926], [3.223, 5.804, 10.816], [6.229, 2.314, 7.353], [9.319, 6.74, 12.498], [2.282, 3.898, 12.356], [0.662, 1.818, 6.827], [0.393, 9.435, 6.22], [3.767, 2.085, 8.287], [6.037, 2.273, 5.755], [2.039, 2.406, 6.251], [8.977, 3.139, 8.024], [6.831, 1.205, 8.353], [0.725, 10.347, 11.557], [0.237, 0.528, 5.92], [6.647, 10.227, 7.732], [4.456, 2.57, 5.614], [3.451, 2.866, 6.87], [8.457, 9.608, 11.313], [1.895, 8.942, 5.778], [1.999, 4.794, 11.038], [9.952, 2.892, 6.742], [6.951, 3.549, 5.244], [3.434, 4.455, 7.152], [9.718, 8.455, 5.626], [8.378, 7.651, 6.161], [4.361, 2.921, 11.003], [1.845, 3.568, 9.959], [3.227, 8.516, 6.633], [8.111, 0.63, 11.112], [6.702, 3.508, 15.274], [1.822, 0.062, 12.696], [3.613, 6.975, 6.305], [4.821, 4.32, 13.337], [5.73, 5.005, 10.79], [6.135, 9.835, 6.235], [8.889, 6.076, 10.015], [0.512, 7.299, 9.071], [0.67, 5.612, 11.204], [0.296, 9.447, 7.833], [5.799, 5.492, 6.61], [9.558, 5.567, 11.427], [1.248, 9.504, 10.295], [1.827, 0.37, 21.827], [5.662, 9.124, 21.348], [3.835, 5.805, 18.33], [0.458, 0.374, 23.3], [6.833, 3.872, 19.776], [9.664, 2.119, 22.927], [1.826, 7.37, 21.826], [9.664, 9.118, 22.93], [1.196, 5.59, 17.478], [7.027, 0.746, 14.86], [2.941, 6.422, 14.019], [1.05, 0.402, 19.604], [5.707, 7.373, 23.306], [2.785, 1.83, 12.214], [8.519, 0.369, 23.356], [8.112, 7.726, 18.279], [2.939, 2.12, 21.544], [5.616, 5.322, 19.13], [9.44, 7.472, 19.749], [9.681, 3.851, 19.235], [0.459, 7.372, 23.301], [8.518, 3.87, 23.354], [4.411, 9.118, 22.931], [7.075, 7.37, 21.832], [1.523, 7.308, 19.652], [0.412, 5.626, 21.343], [5.44, 9.446, 19.209], [8.187, 2.12, 21.544], [4.548, 0.65, 18.95], [6.68, 9.164, 17.595], [8.545, 7.575, 14.067], [1.826, 3.87, 21.826], [0.342, 9.04, 19.252], [8.518, 7.369, 23.357], [5.707, 0.372, 23.305], [8.188, 5.621, 21.543], [9.67, 1.982, 13.817], [10.07, 5.557, 16.017], [8.189, 9.119, 21.544], [5.707, 3.872, 23.306], [4.411, 5.619, 22.932], [3.91, 8.434, 18.759], [3.755, 4.289, 15.935], [4.412, 2.118, 22.933], [2.892, 4.071, 17.761], [1.204, 8.729, 17.484], [0.412, 9.124, 21.344], [5.661, 5.624, 21.349], [8.054, 6.009, 15.196], [0.458, 3.871, 23.299], [3.266, 3.871, 23.354], [4.385, 1.158, 15.848], [9.552, 0.958, 16.588], [5.904, 2.035, 19.242], [4.503, 3.475, 18.777], [7.076, 0.369, 21.833], [7.015, 0.388, 19.759], [9.263, 9.354, 17.974], [6.622, 7.208, 19.531], [3.267, 0.369, 23.355], [10.538, 5.664, 19.266], [0.412, 2.125, 21.342], [2.94, 9.12, 21.54], [2.246, 2.293, 14.263], [9.663, 5.62, 22.928], [7.075, 3.87, 21.832], [5.66, 2.125, 21.348], [2.656, 4.443, 14.314], [8.488, 9.132, 15.369], [3.266, 7.37, 23.354], [7.734, 10.663, 16.536], [2.939, 5.62, 21.542], [6.575, 6.666, 13.28], [6.635, 4.937, 17.292], [4.975, 6.932, 15.567], [1.398, 2.669, 17.344], [5.628, 1.935, 14.476], [9.888, 9.641, 12.165], [9.06, 3.725, 16.386], [2.671, 7.406, 17.84], [3.08, 0.254, 14.818], [10.303, 7.356, 15.134], [10.474, 9.363, 16.084], [6.06, 5.419, 14.926], [1.741, 3.915, 19.643], [8.565, 2.279, 12.267], [6.628, 2.856, 12.399], [0.463, 2.369, 19.114], [1.159, 0.289, 15.417], [7.1, 2.166, 17.487], [0.792, 4.341, 14.993], [3.116, 8.754, 15.354], [9.158, 6.148, 17.706], [10.752, 2.173, 15.385]]}, "run_times": ["melt and quench of 2 cells with the learned potential PET-MAD, 64 runs (166 atoms): 2,042 to 5,586 s each on 4 vCPUs (AMD EPYC, Intel Xeon).", "r²SCAN relaxation, 128 runs (166 atoms): 121 to 901 s each on 16 vCPUs (AMD EPYC, Intel Xeon).", "HSE06 single point, 4 runs (166 atoms): 577 to 1,641 s each on 16 vCPUs (AMD EPYC, Intel Xeon)."]}